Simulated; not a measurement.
{"formula": "BaGeSi3O9", "space_group": "P-6c2", "property": "point defect", "of": {"defect": "interstitial O"}, "method": {"name": "HSE06 supercell at one k-point, with the atoms held where r²SCAN left them after a search in PBEsol, and corrected for its size", "program": "VASP 6.6.1, with our DFT code for the band gap and the permittivities, and pydefect 0.10.1 for the correction", "known_error": "This sort of defect wasn't checked systematically, but donors' levels deeper than 0.1 eV were 0.3 eV from measured ones on average, and anion vacancies' 0.5 eV."}, "notes": ["Charges from 0 to −2 were calculated, in a supercell of 84 atoms whose images lie 9.6 Å apart. There, at one mean-value k-point, away from Γ, VASP relaxed eleven defect structures with PBEsol, and then, with r²SCAN, the best at each charge that the defect held. A relaxation stops, often at its first step in the second functional, once it is predicted to gain under 4 meV more in the first or 8 meV in the second, and that gain is counted. One that runs out of steps may have up to 50 meV left. The size correction (after Kumagai and Oba) uses a static permittivity of 7.6 to 8.5 by axis.", "Only its likeliest places were calculated, so a lower one may have been missed. Only the nearest neighbours are listed, so longer bonds may be left out.", "The remaining notes are on the crystal's structure and ground state.", "The gap in r²SCAN is typically 20 to 30% too narrow, by our tests."], "caution": "Some of these results are doubtful; see the notes after them.", "values": {"host_band_gap_eV": 6.0, "stable_charges": [0, -2], "further_charges_may_be_stable": true, "transition_levels": [{"charges": "0/-2", "above_valence_band_eV": 2.7, "below_conduction_band_eV": 3.3}]}, "structure": {"cell": {"a": 6.599, "c": 9.572}, "sites": [["Ba", "2a", 0, 0, 0], ["Ge", "2c", "1/3", "2/3", 0], ["Si", "6k", 0.4529, 0.039, 0.25], ["O", "6k", 0.4075, 0.2635, 0.25], ["O", "12l", 0.1013, 0.4281, 0.1097]], "relaxed_in": "r²SCAN", "starting_structure": "a calculated one from the Materials Cloud three-dimensional crystals database, as copied in the data set Massive Atomic Diversity"}, "ground_state": {"method": "r²SCAN", "program": "our DFT code", "energy_above_hull_meV_per_atom": 0, "magnetic_order": "none"}, "notes_on_the_results": {"notes": ["VASP then ran HSE06 on three of the defect's structures and on the perfect cell, with the atoms held. Those are the states that were stable in r²SCAN or might become so, and the hybrid hasn't tested any other charge. The valence-band top is the perfect cell's highest level, moved by r²SCAN's step from its k-point to the true top, and the gap of 6.0 eV is HSE06's by our DFT code.", "As the Fermi level rises through the gap, the defect's charge goes from 0 to −2. (0/−2) lies 2.70 eV above the valence-band top and 3.30 eV below the conduction-band bottom. It takes more than one electron at once, but there the charge −1 lies 0.05 eV higher, so near that a negative U isn't shown. No positive state was found to be stable in the gap.", "Counting from the valence-band top, the study from r²SCAN's energies, in the same gap, has (0/−1) at 2.53 eV; (−1/−2) at 2.79 eV.", "At a charge of −2, it has 3 Si at 1.84 Å. At a charge of 0, it has 1 O at 1.44 Å and 1 Si at 1.65 Å, and one O atom has moved 0.7 Å away from it.", "No run was made at a positive charge, since the search stops where PBEsol shows no level of the defect's own for more holes, so such a state isn't ruled out.", "HSE06 often makes so wide a gap too narrow, by a few tenths of an eV or, in the widest, by over 2 eV, so levels may lie further from one edge or both than is given, and one just inside the true gap may be missed."]}, "run_times": {"this_property": ["Our DFT code, r²SCAN single point (28 atoms, 48 k-points): 13 s on 4 vCPUs (AMD EPYC).", "Our DFT code, HSE06 single point with band energies (28 atoms, 18 k-points, bands at 1 k-point): 77 s on 16 vCPUs (AMD EPYC).", "Our DFT code, r²SCAN single point with band energies (28 atoms, 75 k-points, bands at 4 k-points): 19 s on 4 vCPUs (AMD EPYC).", "Our DFT code, r²SCAN DFPT Γ-point phonons, permittivity and Born charges with their ground state (28 atoms, 48 k-points, further k-points of its own for the field's response): 85 s on 16 vCPUs (AMD EPYC).", "pydefect, finite-size charge corrections, 8 runs: 2 to 3 s each on 4 vCPUs, summing to 18 s.", "Its runs, timed or not, include those on the perfect crystal, and the semilocal search for the defect's structures."]}}